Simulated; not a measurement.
{"series": "Core levels after adsorption of the hydrogen halides on bare β-Si₃N₄(10-10)", "what_changes": "the halogen", "about": "These values are gathered from the members' own records, and the series may have further members that aren't given here. A pair of members is compared in the methods that have both. The methods disagree on it if two put it in opposite orders, each by more than any stated margin, and it's otherwise too close to tell if one is within that margin. Signs are counted likewise. A percentage is null where the mean size is within the margin. Agreement between methods doesn't show that they're right.", "quantities": [{"quantity": "shift of the named atom's line from the free molecule's, in eV", "methods_and_checks": ["Plane-wave PAW DFT in VASP 6.6.1, as the difference of total energies with and without a core hole, corrected on a surface for the hole's periodic images. Each functional takes the same structure, which r²SCAN+rVV10 in our DFT code relaxed, mostly from a learned potential's proposal. Each element's binding energies are tied to one measured line, so the functionals' agreement on their size shows little, and it's their changes between members that test them. The runs have a frozen core, and on our test molecules r²SCAN's 2p shifts of Al, Si, P and S were on average 6 to 7% larger than all-electron PySCF's, by up to 0.6 eV, and some metals' were off by as large a share or more. A small shift whose initial- and final-state parts nearly cancel can be off by a larger one. A member with unlike atoms of an element gives the sort that its note names. Unless the quantity names an element, that atom can be of another element from one member to the next, as the one that binds comes first. Outside metals each face has its own zero, its vacuum level, so a change of binding energy between faces includes that of their potentials, and spectra wouldn't show it as it stands. Members can differ in their site and coverage, and their own records have the known errors."], "members": [{"member": "HF", "note": "1s of F in HF, bonded to H, and to Si of the surface; counted from free HF's F bonded to H; its own record has a doubt; its sort is unchecked against measurements. Its energy was slow to settle, probably as electrons drifted into a level that the hole pulls down, so every functional's value may include some or all of that transfer.", "r²SCAN": 1.6, "HSE06": 1.61, "PBEsol": 1.38}, {"member": "HCl", "note": "2p3/2 of Cl in HCl, bonded to H, and to Si of the surface; counted from free HCl's Cl bonded to H; its own record has a doubt; its sort is unchecked against measurements. Its energy was slow to settle, probably as electrons drifted into a level that the hole pulls down, so every functional's value may include some or all of that transfer.", "HSE06": 0.86, "PBEsol": 0.59}, {"member": "HBr", "note": "3d5/2 of Br in HBr, bonded to H, and to Si of the surface; counted from free HBr's Br bonded to H; its own record has a doubt; its sort is unchecked against measurements. Its energy was slow to settle, probably as electrons drifted into a level that the hole pulls down, so every functional's value may include some or all of that transfer.", "HSE06": 0.71, "PBEsol": 0.46}]}, {"quantity": "shift from the substrate's own line, of a surface atom that the species has changed, in eV", "methods_and_checks": ["Plane-wave PAW DFT in VASP 6.6.1, as the difference of total energies with and without a core hole, corrected on a surface for the hole's periodic images. Each functional takes the same structure, which r²SCAN+rVV10 in our DFT code relaxed, mostly from a learned potential's proposal. Each element's binding energies are tied to one measured line, so the functionals' agreement on their size shows little, and it's their changes between members that test them. The runs have a frozen core, and on our test molecules r²SCAN's 2p shifts of Al, Si, P and S were on average 6 to 7% larger than all-electron PySCF's, by up to 0.6 eV, and some metals' were off by as large a share or more. A small shift whose initial- and final-state parts nearly cancel can be off by a larger one. A member with unlike atoms of an element gives the sort that its note names. Unless the quantity names an element, that atom can be of another element from one member to the next, as the one that binds comes first. Outside metals each face has its own zero, its vacuum level, so a change of binding energy between faces includes that of their potentials, and spectra wouldn't show it as it stands. Members can differ in their site and coverage, and their own records have the known errors."], "members": [{"member": "HF", "note": "2p3/2 of surface Si bonded to 3 N, and to F of the species; its sort is unchecked against measurements", "r²SCAN": 1.25, "HSE06": 1.33, "PBEsol": 1.2}, {"member": "HCl", "note": "2p3/2 of surface Si bonded to 3 N, and to Cl of the species; its sort is unchecked against measurements", "r²SCAN": 0.97, "HSE06": 1.07, "PBEsol": 0.94}, {"member": "HBr", "note": "2p3/2 of surface Si bonded to 3 N, and to Br of the species; its sort is unchecked against measurements", "r²SCAN": 0.87, "HSE06": 0.97, "PBEsol": 0.85}], "agreement": {"margin": 0.1, "all methods": {"on_each_member's_sign": {"agree": 3, "disagree": 0}, "on_each_pair's_order": {"agree": 2, "disagree": 0, "too_close_to_tell": 1}}, "HSE06 against r²SCAN": {"on_each_member's_sign": {"agree": 3, "disagree": 0}, "on_each_pair's_order": {"agree": 2, "disagree": 0, "too_close_to_tell": 1}, "mean_difference": 0.0933, "mean_absolute_difference_as_percent_of_the_mean_size": 9.1, "mean_absolute_difference_in_changes_between_members_as_percent_of_their_mean_size": 5.3}, "PBEsol against r²SCAN": {"on_each_member's_sign": {"agree": 3, "disagree": 0}, "on_each_pair's_order": {"agree": 2, "disagree": 0, "too_close_to_tell": 1}, "mean_difference": -0.0333, "mean_absolute_difference_as_percent_of_the_mean_size": 3.2, "mean_absolute_difference_in_changes_between_members_as_percent_of_their_mean_size": 7.9}}}]}